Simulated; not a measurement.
{"formula": "Zn4V2O9", "space_group": "P2_1", "property": "point defect", "of": {"defect": "interstitial V"}, "method": {"name": "HSE06 supercell at one k-point, with the atoms held where r²SCAN left them after a search in PBEsol, and corrected for its size", "program": "VASP 6.6.1, with our DFT code for the band gap and the permittivities, and pydefect 0.10.1 for the correction", "known_error": "This sort of defect wasn't checked systematically, but donors' levels deeper than 0.1 eV were 0.3 eV from measured ones on average, and anion vacancies' 0.5 eV."}, "notes": ["Charges from +5 to +1 were calculated, in a supercell of 120 atoms whose images lie 10.4 Å apart. There, at one mean-value k-point, away from Γ, VASP relaxed 26 defect structures with PBEsol, and then, with r²SCAN, the best at each charge that the defect held. A relaxation stops, often at its first step in the second functional, once it is predicted to gain under 4 meV more in the first or 8 meV in the second, and that gain is counted. One that runs out of steps may have up to 50 meV left. The size correction (after Kumagai and Oba) uses a static permittivity of 10.6 to 14.1 by axis.", "Only its likeliest places were calculated, so a lower one may have been missed. Only the nearest neighbours are listed, so longer bonds may be left out.", "In such a compound of V, HSE06's gap may be too wide as well as too narrow, and the levels' depths err with it.", "The remaining notes are on the crystal's structure and ground state.", "In our tests on thirteen oxides of pentavalent V, the gap in r²SCAN was from 13% narrower than the measured one to 30% wider, and more often wider."], "caution": "Some of these results are doubtful; see the notes after them.", "values": {"host_band_gap_eV": 3.99, "stable_charges": [5, 4, 3, 1, 0], "further_charges_may_be_stable": true, "transition_levels": [{"charges": "+5/+4", "above_valence_band_eV": 0.34, "below_conduction_band_eV": 3.65}, {"charges": "+4/+3", "above_valence_band_eV": 1.4, "below_conduction_band_eV": 2.59}, {"charges": "+3/+1", "above_valence_band_eV": 2.12, "below_conduction_band_eV": 1.87}, {"charges": "+1/0", "above_valence_band_eV": null, "below_conduction_band_eV": null}]}, "structure": {"cell": {"a": 9.668, "b": 8.135, "c": 10.326, "beta": 117.27}, "sites": [["Zn", "2a", 0.0635, 0, 0.2366], ["Zn", "2a", 0.0664, 0.3882, 0.2273], ["Zn", "2a", 0.1936, 0.7517, 0.0823], ["Zn", "2a", 0.2518, 0.0068, 0.7402], ["Zn", "2a", 0.2607, 0.3816, 0.7376], ["Zn", "2a", 0.285, 0.7031, 0.3885], ["Zn", "2a", 0.3976, 0.4536, 0.2069], ["Zn", "2a", 0.4403, 0.0301, 0.2824], ["V", "2a", 0.0425, 0.7037, 0.5565], ["V", "2a", 0.144, 0.1748, 0.0035], ["V", "2a", 0.3598, 0.1894, 0.5202], ["V", "2a", 0.4678, 0.6776, 0.9696], ["O", "2a", 0.0115, 0.1824, 0.0794], ["O", "2a", 0.0581, 0.878, 0.6616], ["O", "2a", 0.0796, 0.5307, 0.6683], ["O", "2a", 0.0716, 0.3144, 0.8707], ["O", "2a", 0.131, 0.1964, 0.6013], ["O", "2a", 0.1377, 0.9768, 0.9455], ["O", "2a", 0.1848, 0.718, 0.5096], ["O", "2a", 0.1863, 0.1892, 0.3658], ["O", "2a", 0.2214, 0.5411, 0.2342], ["O", "2a", 0.2591, 0.8911, 0.2555], ["O", "2a", 0.3205, 0.2277, 0.1486], ["O", "2a", 0.3456, 0.195, 0.8852], ["O", "2a", 0.3461, 0.6294, 0.0454], ["O", "2a", 0.3825, 0.3713, 0.6076], ["O", "2a", 0.3972, 0.0253, 0.6404], ["O", "2a", 0.4154, 0.8555, 0.878], ["O", "2a", 0.4482, 0.5263, 0.8454], ["O", "2a", 0.4987, 0.1765, 0.4597]], "relaxed_in": "r²SCAN", "starting_structure": "a measured one from the Crystallography Open Database"}, "ground_state": {"method": "r²SCAN", "program": "our DFT code", "energy_above_hull_meV_per_atom": 8, "magnetic_order": "none"}, "notes_on_the_results": {"notes": ["VASP then ran HSE06 on five of the defect's structures and on the perfect cell, with the atoms held. Those are the states that were stable in r²SCAN or might become so, and the hybrid hasn't tested any other charge. The valence-band top is the perfect cell's highest level, moved by r²SCAN's step from its k-point to the true top, and the gap of 4.0 eV is HSE06's by our DFT code.", "As the Fermi level rises through the gap, the defect's charge goes from +5 to +4, then +3, then +1, then 0. (+5/+4) lies 0.34 eV above the valence-band top and 3.65 eV below the conduction-band bottom. (+4/+3) lies 1.40 eV above the valence-band top and 2.59 eV below the conduction-band bottom. (+3/+1) lies 2.12 eV above the valence-band top and 1.87 eV below the conduction-band bottom. It takes more than one electron at once (negative U), and there the charge +2 lies 0.15 eV higher. (+1/0) isn't settled: at a charge of 0, a further electron may well be held like the one before it, but this method can't show by how much. It isn't known whether the defect can turn negative.", "Counting from the valence-band top, the study from r²SCAN's energies, in the same gap, has (+5/+4) at 0.82 eV; (+4/+3) at 1.65 eV; (+3/+2) at 2.42 eV; (+2/+1) at 2.62 eV; (+1/0) not settled.", "At a charge of +3, with two unpaired electrons and 94% of the atoms' spin on one V, it has 6 O at 1.88 to 2.15 Å, and one Zn atom has moved 0.8 Å away from it. At a charge of +4, with one unpaired electron and 87% of the atoms' spin on one V, it has 4 O at 1.71 to 2.01 Å, and 2 Zn atoms have moved 1.0 Å away from it. At a charge of +1, with four unpaired electrons and 95% of the atoms' spin on three V, it has 6 O at 1.91 to 2.15 Å. At a charge of +5, it has 4 O at 1.69 to 1.84 Å, and one Zn atom has moved 1.2 Å away from it.", "At a charge of +2, HSE06 leaves a force of 2.6 eV/Å, net of any in the perfect cell, on an atom of a localised state that misses being stable by 0.15 eV, so that state might gain up to some tenths of an eV by relaxing.", "Where V has a partly filled d or f shell, its levels are less sure, since its structures and spins are r²SCAN's, and a hybrid too can misplace such a shell. At a charge of +5 the correction for the cell's size is 3.3 eV. It takes the charge as a point, and hasn't been tested here at so high a charge, so what rests on that state is less sure than usual."]}, "run_times": {"this_property": ["Our DFT code, r²SCAN single point (60 atoms, 16 k-points): 45 s on 4 vCPUs (Intel Xeon 6975P-C).", "Our DFT code, HSE06 single point with band energies (60 atoms, 20 k-points, bands at 2 k-points): 34 min on 32 vCPUs (AMD EPYC).", "Our DFT code, r²SCAN single point with band energies (60 atoms, 30 k-points, bands at 4 k-points): 80 s on 4 vCPUs (AMD EPYC 9R45).", "Our DFT code, r²SCAN DFPT Γ-point phonons, permittivity and Born charges with their ground state (60 atoms, 24 k-points, further k-points of its own for the field's response): 14 min on 16 vCPUs (AMD EPYC).", "pydefect, finite-size charge corrections, 37 runs: 2 to 4 s each on 4 vCPUs, summing to 92 s.", "Its runs, timed or not, include those on the perfect crystal, and the semilocal search for the defect's structures."]}}